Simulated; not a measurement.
{"material": "amorphous Ge₁₂Se₈₈", "family": "infrared chalcogenide glasses", "design": {"base": "Se", "second": "Ge", "second_percent": 12, "third": null, "third_percent": 0, "fourth": null, "fourth_percent": 0}, "nominal_atomic_percent": {"Ge": 12.0, "Se": 88.0}, "method": "A learned potential (a NEP) cooled 6 melts of about 100 atoms (starting temperature 1200 K) at 0.7 K/ps, under 0.3 GPa, and another, PET-MAD, annealed them. r²SCAN+rVV10 then relaxed each glass's atoms and volume at 0 K. The melts were cooled under a load, which was chosen to bring six trial glasses near their measured densities. So fast a quench leaves more disorder than a real glass has, and the composition may really crystallise or unmix. VASP then calculated the cells in r²SCAN+rVV10 at one k-point, without spin. A cell counts as relaxed if no force is over 0.15 eV/Å. A learned potential proposes how the ions follow a strain or a field, and directions in which it slides are pinned. That can leave one cell's modulus a fifth too high. The moduli are Voigt's averages, an upper bound. Neighbours are counted within 0.4 Å of the sum of their covalent radii but not across four-membered rings, and their means are over the atoms. The mean bond length averages each kind of bond's median. The formation energy is from the elements' crystals and molecules, whose runs had their own cutoff and k-meshes, with no correction. The electrons' responses are plain r²SCAN's. The spectrum is of independent electrons on a finer mesh, with the empty bands raised by HSE06's shift. Tauc's line is fitted where α is 100,000 to 400,000 per cm. The index is at 1550 nm, from that spectrum alone. The index leaves out the defects' absorption, below the Tauc gap or under 0.25 eV in r²SCAN. A nearly gapless cell's index can be a fifth from the others'.", "check_against_measurements": {"summary": "Against measurements on chalcogenide films and glasses, this method's mean error, and its root-mean-square error in a change, were: density 3% low and 4% (32 cases, and 1 with no value); Young's modulus 14% low and 20% (32 cases); index 7% high and 11% (18 cases); dielectric constant κ 4% high and 24% (8 cases, and 2 with no value); Tauc gap 22% low and 29% (27 cases). Over amorphous materials of all sorts, they were 1% high and 2% for 50 bond lengths, and 1% high and 13% for 53 coordination numbers. Between like materials the Tauc gap did no better than predicting no change. There were too few cases to judge dielectric constant κ. No formation energy or thermal conductivity was compared.", "properties": {"density": {"bar": "met", "least_change_taken_as_resolved": "10%"}, "Young's modulus": {"bar": "missed, with an error in a change of 20%, against a bar of 13% and 44% for predicting no change", "least_change_taken_as_resolved": "22%"}, "refractive index": {"bar": "missed, with an error in a change of 11%, against a bar of 3.5% and 22% for predicting no change", "least_change_taken_as_resolved": "13%"}, "mean bond length": {"bar": "missed, with an error in a change of 2.7% among films, against a bar of 2% and 22% for predicting no change", "least_change_taken_as_resolved": "4%"}, "mean coordination number": {"bar": "missed, with an error in a change of 13% (15% among films), against a bar of 10% and 69% for predicting no change", "least_change_taken_as_resolved": "17%"}}, "failed": {"Tauc gap, between like materials": "an error in a change of 29%, against a bar of 9% and 24% for predicting no change"}}, "remarks": ["Tauc's line is fitted to the cells' mean r²SCAN spectrum of independent electrons, raised by that much, where α is 100,000 to 400,000 cm⁻¹."], "density_g_per_cm3": {"mean": 4.194, "standard_error": 0.016, "cells": 6}, "youngs_modulus_gpa": {"mean": 11.575, "standard_error": 0.312, "cells": 6}, "refractive_index": {"mean": 2.534, "standard_error": 0.009, "cells": 4}, "static_dielectric_constant": {"mean": 7.643, "standard_error": 0.13, "cells": 3}, "tauc_gap_ev": {"mean": 1.639, "standard_error": 0.036, "cells": 4}, "mean_coordination": {"mean": 2.237, "standard_error": 0.003, "cells": 6}, "mean_bond_length_angstrom": {"mean": 2.367, "standard_error": 0.001, "cells": 6}, "formation_energy_ev_per_atom": {"mean": -0.017, "standard_error": 0.003, "cells": 6}, "reuss_lower_bound_on_youngs_modulus_gpa": 8.637, "neighbours": {"Ge": {"Se": {"number": 4.0, "median_distance_angstrom": 2.385}}, "Se": {"Ge": {"number": 0.545, "median_distance_angstrom": 2.385}, "Se": {"number": 1.451, "median_distance_angstrom": 2.354}}}, "spectrum": {"note": "Near and below the gap it includes the defect states that so fast a quench leaves.", "photon_energy_ev": [0.6, 1.1, 1.6, 2.1, 2.6, 3.1, 3.6, 4.1, 4.6], "epsilon_2": [0.0, 0.303, 0.163, 1.128, 3.743, 5.889, 7.054, 7.15, 6.135]}, "notes_on_the_results": {"remarks": ["Cell 1 gave no response to a field. Its gap in r²SCAN is under 0.25 eV, which is too narrow for a finite field.", "HSE06's highest filled and lowest empty levels at Γ, which may be a defect's, lie 0.39, 1.93, 1.68, 1.95 eV apart in the cells. It puts the six levels on each side of the gap 0.61 eV further apart, on average, than r²SCAN does.", "The cells' own indices are 2.547, 2.506, 2.544, 2.539, and those cells' mean density is 4.181 g/cm³."]}, "run_times": ["melt and quench on a learned NEP in LAMMPS, and an anneal on PET-MAD-S 1.6, 6 runs (100 atoms): 1,196 to 1,270 s each on 4 vCPUs (AMD EPYC).", "r²SCAN+rVV10 relaxation in VASP, 6 runs (100 atoms): 624 to 2,617 s each on 16 vCPUs (AMD EPYC).", "r²SCAN response to a field in VASP, with no result: 91 s on 16 vCPUs (AMD EPYC).", "r²SCAN+rVV10 elastic constants in VASP, 6 runs (100 atoms): 658 to 1,378 s each on 16 vCPUs (AMD EPYC, Intel Xeon).", "HSE06 levels in VASP, 4 runs (100 atoms): 181 to 1,139 s each on 16 vCPUs (AMD EPYC).", "r²SCAN optical spectrum in VASP, 4 runs (100 atoms): 422 to 878 s each on 16 vCPUs (AMD EPYC).", "r²SCAN response to a field in VASP, 3 runs (100 atoms): 1,862 to 2,674 s each on 16 vCPUs (AMD EPYC).", "r²SCAN+rVV10 force constants in VASP, 3 runs (100 atoms): 480 to 837 s each on 16 vCPUs (AMD EPYC, Intel Xeon)."]}